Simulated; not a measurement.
{"formula": "C18H24O2", "space_group": "P-1", "property": "electric field gradients and quadrupole couplings", "method": {"name": "r²SCAN+rVV10", "program": "dft", "known_error": "In our tests on 74 crystals, 83 quadrupole couplings of various elements lay typically 10% from the measured ones, and within 25% four times in five, though small ones can be far off."}, "notes": ["The gradients are for atoms at rest. Vzz is the tensor's principal value of largest size. A coupling is the size of eQVzz/h, for the isotope's tabulated quadrupole moment Q (Stone, IAEA, INDC(NDS)-0833, 2021). A site's number counts its element's sites in the structure's order.", "Our tests had no ²H. Where water or a CH₃, NH₃ or NH₄ group turns, a measured coupling is an average, and can be far smaller.", "The remaining notes are on the crystal's structure and ground state.", "In a crystal of molecules, the gap in r²SCAN+rVV10 was typically 35 to 45% narrower than by G₀W₀ in our tests."], "structure": {"cell": {"a": 6.794, "b": 7.845, "c": 8.055, "alpha": 70.3, "beta": 66.03, "gamma": 66.89}, "sites": [["C", "2i", 0.0447, 0.2967, 0.2579], ["C", "2i", 0.0544, 0.9897, 0.5634], ["C", "2i", 0.0573, 0.8345, 0.7168], ["C", "2i", 0.1531, 0.2805, 0.3811], ["C", "2i", 0.1591, 0.1291, 0.5312], ["C", "2i", 0.3294, 0.7254, 0.0756], ["C", "2i", 0.3616, 0.2396, 0.6324], ["C", "2i", 0.4384, 0.6689, 0.2259], ["C", "2i", 0.4549, 0.1853, 0.79], ["H", "2i", 0.0436, 0.4159, 0.1399], ["H", "2i", 0.1391, 0.8219, 0.8126], ["H", "2i", 0.194, 0.8593, 0.0857], ["H", "2i", 0.2317, 0.3865, 0.3566], ["H", "2i", 0.234, 0.3789, 0.6312], ["H", "2i", 0.2574, 0.6179, 0.0869], ["H", "2i", 0.3115, 0.6519, 0.3634], ["H", "2i", 0.3194, 0.1731, 0.9226], ["H", "2i", 0.4523, 0.7441, 0.9368], ["H", "2i", 0.4194, 0.9545, 0.2115], ["H", "2i", 0.4328, 0.4697, 0.7812], ["H", "2i", 0.4958, 0.2455, 0.498], ["O", "2i", 0.26, 0.1002, 0.6562]], "relaxed_in": "r²SCAN+rVV10", "starting_structure": "a measured one from the Crystallography Open Database"}, "values": {"sites": {"C1": {"Vzz_1e21_V_per_m2": 2.74, "asymmetry": 0.32}, "C2": {"Vzz_1e21_V_per_m2": 2.16, "asymmetry": 0.24}, "C3": {"Vzz_1e21_V_per_m2": 2.33, "asymmetry": 0.28}, "C4": {"Vzz_1e21_V_per_m2": 1.74, "asymmetry": 0.11}, "C5": {"Vzz_1e21_V_per_m2": -3.35, "asymmetry": 0.08}, "C6": {"Vzz_1e21_V_per_m2": 0.5, "asymmetry": 0.6}, "C7": {"Vzz_1e21_V_per_m2": 4.52, "asymmetry": 0.02}, "C8": {"Vzz_1e21_V_per_m2": -0.49, "asymmetry": 0.71}, "C9": {"Vzz_1e21_V_per_m2": -0.62, "asymmetry": 0.67}, "H1": {"Vzz_1e21_V_per_m2": 2.9, "asymmetry": 0.07, "isotope": "2H", "quadrupole_coupling_size_MHz": 0.201, "highest_NQR_line_MHz": 0.154}, "H2": {"Vzz_1e21_V_per_m2": 2.91, "asymmetry": 0.07, "isotope": "2H", "quadrupole_coupling_size_MHz": 0.201, "highest_NQR_line_MHz": 0.154}, "H3": {"Vzz_1e21_V_per_m2": 2.78, "asymmetry": 0.03, "isotope": "2H", "quadrupole_coupling_size_MHz": 0.192, "highest_NQR_line_MHz": 0.145}, "H4": {"Vzz_1e21_V_per_m2": 2.93, "asymmetry": 0.1, "isotope": "2H", "quadrupole_coupling_size_MHz": 0.203, "highest_NQR_line_MHz": 0.157}, "H5": {"Vzz_1e21_V_per_m2": 2.6, "asymmetry": 0.07, "isotope": "2H", "quadrupole_coupling_size_MHz": 0.18, "highest_NQR_line_MHz": 0.138}, "H6": {"Vzz_1e21_V_per_m2": 2.84, "asymmetry": 0.04, "isotope": "2H", "quadrupole_coupling_size_MHz": 0.196, "highest_NQR_line_MHz": 0.149}, "H7": {"Vzz_1e21_V_per_m2": 2.69, "asymmetry": 0.03, "isotope": "2H", "quadrupole_coupling_size_MHz": 0.186, "highest_NQR_line_MHz": 0.141}, "H8": {"Vzz_1e21_V_per_m2": 2.71, "asymmetry": 0.02, "isotope": "2H", "quadrupole_coupling_size_MHz": 0.187, "highest_NQR_line_MHz": 0.141}, "H9": {"Vzz_1e21_V_per_m2": 2.77, "asymmetry": 0.03, "isotope": "2H", "quadrupole_coupling_size_MHz": 0.191, "highest_NQR_line_MHz": 0.145}, "H10": {"Vzz_1e21_V_per_m2": 2.72, "asymmetry": 0.02, "isotope": "2H", "quadrupole_coupling_size_MHz": 0.188, "highest_NQR_line_MHz": 0.142}, "H11": {"Vzz_1e21_V_per_m2": 2.7, "asymmetry": 0.02, "isotope": "2H", "quadrupole_coupling_size_MHz": 0.187, "highest_NQR_line_MHz": 0.141}, "H12": {"Vzz_1e21_V_per_m2": 2.6, "asymmetry": 0.07, "isotope": "2H", "quadrupole_coupling_size_MHz": 0.18, "highest_NQR_line_MHz": 0.138}, "O": {"Vzz_1e21_V_per_m2": 16.8, "asymmetry": 0.65, "Vzz_axis": "at 31° to its shortest bond (to C)", "isotope": "17O", "quadrupole_coupling_size_MHz": 10.4, "highest_NQR_line_MHz": 2.91}}}, "ground_state": {"method": "r²SCAN+rVV10", "program": "dft", "energy_above_hull_meV_per_atom": 119, "magnetic_order": "none"}, "notes_on_the_results": {"notes": ["By Löwdin's projections, O's p orbital along the axis of Vzz holds 1.26 electrons, and the two across it 1.72 each on average. These counts move charge from anions to cations, so they compare only between sites with like neighbours, and to about 0.03 electron. In our tests such counts followed large changes of a gradient, but not always those of about 10%.", "The remaining notes are on the crystal's structure and ground state.", "Its volume ends 7% smaller than in the measured structure from which it began. The calculation leaves out thermal and zero-point expansion."]}, "run_times": {"this_property": ["r²SCAN+rVV10 single point with electric field gradients (44 atoms, 120 k-points): 12 s on 16 vCPUs (AMD EPYC).", "r²SCAN+rVV10 single point (44 atoms, 120 k-points): 21 s on 16 vCPUs (AMD EPYC).", "Together these used 8.8 vCPU-minutes."]}}